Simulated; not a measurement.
{"formula": "C24H36N2O6S2", "space_group": "P-1", "property": "refractive index and optical absorption", "method": {"name": "r²SCAN+rVV10 by independent particles, moved to HSE06's gap, without excitons, local fields, phonons or spin–orbit coupling", "program": "dft", "known_error": "In our tests on three crystals of molecules or rare-gas atoms the refractive index was 6 to 9% too high, partly because their relaxed cells are denser than the measured ones."}, "notes": ["Local fields, which are strong in a molecule or a molecular ion, would lower the index most along its bonds, and can halve the birefringence, though they hardly changed a carbonate's.", "The onsets rest on HSE06's gap, which is too narrow in such crystals, and leave out excitons, which lower a real edge and so take back much of that error, or reverse it. In our two tests, that gap lay 0.3 and 0.4 eV above the measured edge of absorption.", "Coordinates of k are in the reciprocal axes of the conventional cell.", "The remaining notes are on the crystal's structure and ground state.", "In a crystal of molecules, the gap in r²SCAN+rVV10 was typically 35 to 45% narrower than by G₀W₀ in our tests."], "structure": {"cell": {"a": 5.613, "b": 7.469, "c": 15.014, "alpha": 77.89, "beta": 81.48, "gamma": 86.08}, "sites": [["C", "2i", 0.0119, 0.0459, 0.3512], ["C", "2i", 0.0473, 0.8087, 0.9074], ["C", "2i", 0.08, 0.0868, 0.2473], ["C", "2i", 0.1326, 0.8486, 0.805], ["C", "2i", 0.2322, 0.985, 0.3997], ["C", "2i", 0.2426, 0.4686, 0.3559], ["C", "2i", 0.2806, 0.4111, 0.5207], ["C", "2i", 0.3136, 0.3611, 0.6866], ["C", "2i", 0.329, 0.54, 0.2666], ["C", "2i", 0.3713, 0.4802, 0.4291], ["C", "2i", 0.403, 0.4296, 0.5926], ["C", "2i", 0.4444, 0.3765, 0.7544], ["H", "2i", 0.0611, 0.3128, 0.0717], ["H", "2i", 0.0613, 0.0752, 0.073], ["H", "2i", 0.0791, 0.8329, 0.6268], ["H", "2i", 0.1228, 0.0598, 0.6294], ["H", "2i", 0.071, 0.4032, 0.3727], ["H", "2i", 0.1104, 0.3429, 0.5361], ["H", "2i", 0.1652, 0.9639, 0.2252], ["H", "2i", 0.1411, 0.2967, 0.7044], ["H", "2i", 0.1859, 0.7564, 0.0307], ["H", "2i", 0.2183, 0.1905, 0.2284], ["H", "2i", 0.2221, 0.7258, 0.7842], ["H", "2i", 0.1878, 0.9478, 0.4743], ["H", "2i", 0.2664, 0.955, 0.7888], ["H", "2i", 0.2267, 0.5345, 0.2115], ["H", "2i", 0.3225, 0.8661, 0.3758], ["H", "2i", 0.3514, 0.661, 0.9504], ["H", "2i", 0.3628, 0.0933, 0.384], ["H", "2i", 0.3588, 0.8898, 0.9456], ["O", "2i", 0.08, 0.2622, 0.8753], ["O", "2i", 0.3877, 0.4292, 0.9212], ["O", "2i", 0.4772, 0.1192, 0.8986], ["N", "2i", 0.2524, 0.7768, 0.962], ["S", "2i", 0.3367, 0.2899, 0.8718]], "relaxed_in": "r²SCAN+rVV10", "starting_structure": "a measured one from the Crystallography Open Database"}, "values": {"refractive_index_at_long_wavelengths": 1.77, "electronic_permittivity": 3.12, "refractive_index_at_589_nm": 1.85, "refractive_index_at_589_nm_by_polarisation": {"at 29° from b": 1.58, "at 28° from a": 1.84, "at 11° from c": 2.09}, "birefringence_at_long_wavelengths": 0.392, "birefringence_at_589_nm": 0.513, "abbe_number": 8.8, "onset_of_direct_absorption_at_1_per_μm_eV": 2.95, "onset_above_band_gap_eV": 0.01, "onset_of_direct_absorption_at_10_per_μm_eV": 2.95, "direct_absorption_at_589_nm_per_μm": 0, "efficiency_of_an_ideal_solar_cell_0.5_μm_thick_by_direct_absorption_percent": 2.5}, "ground_state": {"method": "r²SCAN+rVV10", "program": "dft", "energy_above_hull_meV_per_atom": 113, "magnetic_order": "none"}, "notes_on_the_results": {"notes": ["Every transition is moved up by 0.58 eV, which makes the least direct gap 2.95 eV, as in HSE06. That is also its band gap, to within 0.02 eV.", "The transition across r²SCAN+rVV10's least direct gap, at the zone-boundary point k = (0.5, 0.5, 0), is weak: its Kane energy 2|p|²/m is 0.42 eV, as a mean over polarisations. The first transition at that point whose mean Kane energy is 1 eV or more lies 1.08 eV higher. But absorption is strong just above that gap, so the transition across the least direct gap doesn't describe the edge.", "Some polarisation reaches 1 per μm at 2.95 eV, and each has done so by 4.94 eV. But they don't all reach it at once until 5.93 eV.", "Up to 10 eV, the mean ε₂, smoothed by 0.1 eV, has peaks of 8.8 at 4.2 eV, 1.5 at 5.3 eV, 0.65 at 6.0 eV and 0.77 at 7.4 eV.", "Sunlight (AM1.5G) offers 2.2 mA/cm² above the band gap of 2.94 eV, of which a film 500 nm thick on a mirror, with no reflection at its front, absorbs 1.1. With only the radiative loss of a perfect absorber with that gap, a film's efficiency would be 2.5%.", "The remaining notes are on the crystal's structure and ground state.", "Its volume ends 5% smaller than in the measured structure from which it began. The calculation leaves out thermal and zero-point expansion."]}, "run_times": {"this_property": ["HSE06 single point with band energies (70 atoms, 18 k-points, bands at 7 k-points): 64 s on 32 vCPUs (Intel Xeon).", "r²SCAN+rVV10 single point with independent-particle optics (70 atoms, 32 k-points, 251 bands, k·p interpolation between the k-points): 35 s on 16 vCPUs (AMD EPYC).", "r²SCAN+rVV10 single point with independent-particle optics (70 atoms, 32 k-points, 1 k-point for the optics, 88 empty bands): 41 s on 16 vCPUs (AMD EPYC).", "Together these used 54 vCPU-minutes."]}}